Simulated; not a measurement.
{"material": "amorphous Si₆₆H₃₄ at 2.218 g/cm³", "family": "covalent amorphous films", "design": {"base": "Si", "second": "H", "second_percent": 34, "third": null, "third_percent": 0, "fourth": null, "fourth_percent": 0, "packing": 103}, "nominal_atomic_percent": {"H": 34.0, "Si": 66.0}, "method": "One cell of this glass, which learned potentials quenched from the melt and DFT then relaxed. One cell's values scatter about the glass's. Springs hindered gas molecules from forming while it was hot, and where there is Si they also hinder any O from bonding to C or H. The density is an input. So fast a quench leaves far more dangling bonds than a real film has, and the composition may really crystallise or unmix. VASP then calculated the cells in r²SCAN+rVV10 at one k-point, without spin. A cell counts as relaxed if no force is over 0.15 eV/Å. A learned potential proposes how the ions follow a strain or a field, and directions in which it slides are pinned. That can leave one cell's modulus a fifth too high. The moduli are Voigt's averages, an upper bound. Neighbours are counted within 0.4 Å of the sum of their covalent radii but not across four-membered rings, and their means are over the atoms other than hydrogen. The mean bond length averages each kind of bond's median, and leaves out bonds to hydrogen. The formation energy is from the elements' crystals and molecules, whose runs had their own cutoff and k-meshes, with no correction. The electrons' responses are plain r²SCAN's. The spectrum is of independent electrons on a finer mesh, with the empty bands raised by HSE06's shift. The index is at 633 nm, from ε∞ in a finite field, with that spectrum's dispersion. A defect's absorption can pull a cell's index below √ε∞.", "check_against_measurements": {"summary": "Against measurements on deposited films, at their measured densities, this method's mean error, and its root-mean-square error in a change, were: Young's modulus 15% high and 31% (9 cases, and 4 with no value); index 31% high and 76% (10 cases, and 7 with no value); dielectric constant κ 4% low and 23% (13 cases, and 1 with no value). Over amorphous materials of all sorts, they were 1% high and 2% for 50 bond lengths, and 1% high and 13% for 53 coordination numbers. The index did no better than predicting no change. No formation energy or thermal conductivity was compared.", "properties": {"Young's modulus": {"bar": "missed, with an error in a change of 31%, against a bar of 22% and 143% for predicting no change", "least_change_taken_as_resolved": "37%"}, "dielectric constant κ": {"bar": "missed, with an error in a change of 23%, against a bar of 15% and 40% for predicting no change", "least_change_taken_as_resolved": "27%"}, "mean bond length": {"bar": "missed, with an error in a change of 2.7% among films, against a bar of 2% and 22% for predicting no change", "least_change_taken_as_resolved": "4%"}, "mean coordination number": {"bar": "missed, with an error in a change of 13% (15% among films), against a bar of 10% and 69% for predicting no change", "least_change_taken_as_resolved": "17%"}}, "failed": {"refractive index": "an error in a change of 76%, against a bar of 3.5% and 18% for predicting no change"}}, "atoms_in_the_cell": {"H": 44, "Si": 85}, "density_g_per_cm3": 2.218, "mean_coordination": 4.024, "mean_bond_length_angstrom": 2.308, "formation_energy_ev_per_atom": 0.228, "pressure_gpa": 6.957, "failures": ["It gave no elastic constants. They came out unstable, which this method's noise can cause."], "structure_from_the_learned_potential": {"cubic_cell_side_angstrom": 12.21, "positions_angstrom": {"H": [[7.549, 0.294, 8.761], [2.846, 2.204, 3.713], [9.385, 2.179, 8.669], [9.616, 5.817, 7.996], [3.929, 10.154, 3.7], [1.245, 9.895, 7.24], [11.441, 4.466, 11.604], [8.766, 0.573, 6.073], [2.264, 9.286, 4.847], [7.378, 2.66, 9.196], [0.116, 11.784, 5.727], [6.795, 3.236, 11.387], [0.061, 0.667, 2.46], [9.551, 5.407, 2.955], [8.656, 1.216, 4.42], [10.375, 3.868, 1.443], [8.869, 2.779, 6.11], [9.967, 0.629, 10.86], [2.0, 0.01, 3.3], [3.074, 11.351, 1.328], [9.2, 3.804, 11.546], [5.212, 4.808, 6.627], [10.456, 5.714, 0.487], [1.27, 5.205, 0.234], [11.786, 4.662, 1.784], [1.785, 5.473, 5.917], [2.952, 6.324, 1.917], [4.709, 10.342, 6.763], [0.019, 5.003, 4.536], [2.989, 1.228, 5.522], [0.273, 3.175, 3.476], [10.507, 1.525, 0.802], [7.967, 1.653, 10.622], [8.949, 4.416, 9.265], [4.745, 8.906, 8.438], [0.709, 2.251, 5.134], [4.005, 8.854, 5.26], [4.054, 7.897, 3.208], [10.306, 0.549, 7.151], [10.24, 2.69, 3.55], [1.973, 11.918, 6.818], [11.317, 6.834, 3.354], [11.184, 1.137, 9.244], [2.368, 9.387, 2.485]], "Si": [[2.552, 9.968, 1.137], [3.021, 3.255, 11.772], [4.34, 0.632, 5.423], [2.083, 5.688, 2.934], [0.126, 6.902, 10.186], [9.212, 7.15, 8.486], [0.557, 10.246, 0.017], [6.205, 5.515, 3.053], [4.442, 4.839, 0.364], [2.683, 1.169, 2.66], [4.733, 0.488, 1.855], [6.11, 8.903, 1.183], [11.493, 4.155, 7.265], [7.629, 10.47, 1.928], [0.288, 9.233, 10.124], [7.322, 5.382, 5.119], [4.225, 8.971, 12.134], [11.727, 10.806, 4.778], [10.869, 6.93, 11.958], [0.869, 2.567, 6.579], [0.016, 7.481, 6.476], [11.52, 3.347, 10.652], [6.448, 4.679, 11.529], [7.567, 5.556, 1.166], [9.803, 9.837, 5.58], [9.367, 8.875, 1.854], [8.778, 11.281, 0.082], [4.077, 7.563, 5.964], [5.386, 0.175, 11.822], [6.895, 8.708, 4.563], [10.697, 10.256, 9.116], [1.58, 2.143, 0.945], [3.574, 8.018, 8.151], [5.801, 2.34, 4.875], [7.956, 2.076, 1.602], [9.362, 5.999, 4.305], [2.049, 0.876, 9.818], [1.548, 6.579, 11.924], [4.977, 10.443, 10.577], [6.944, 10.969, 4.111], [9.483, 1.446, 3.234], [10.503, 8.705, 7.426], [5.885, 2.357, 2.557], [11.135, 12.029, 2.901], [8.178, 11.435, 5.983], [4.403, 4.077, 5.585], [4.191, 1.705, 10.559], [11.251, 5.583, 5.484], [7.576, 0.932, 11.852], [0.848, 8.89, 4.773], [4.428, 4.166, 2.556], [9.095, 8.261, 4.03], [0.548, 5.933, 8.146], [7.478, 3.312, 6.143], [0.836, 0.378, 11.742], [3.768, 6.797, 11.618], [6.517, 3.408, 8.253], [4.017, 6.18, 9.438], [11.205, 0.073, 8.219], [6.202, 5.475, 9.344], [10.03, 3.479, 8.905], [0.727, 3.885, 2.261], [6.963, 11.406, 7.939], [5.515, 7.712, 3.023], [2.443, 4.775, 8.623], [6.349, 7.215, 6.216], [1.906, 9.55, 8.527], [3.341, 11.219, 9.133], [4.769, 11.744, 7.377], [3.04, 3.15, 7.152], [1.527, 3.246, 10.046], [8.841, 9.914, 10.45], [0.256, 8.057, 0.915], [0.448, 7.398, 3.065], [11.007, 1.341, 11.628], [7.903, 7.668, 0.441], [9.137, 7.675, 10.753], [10.725, 10.618, 1.133], [4.683, 1.992, 8.329], [6.819, 9.605, 9.369], [9.06, 3.909, 0.811], [2.953, 5.766, 5.037], [1.126, 0.571, 7.664], [6.983, 7.458, 8.398], [4.755, 11.381, 3.723]]}}, "structure_relaxed_by_dft": {"cubic_cell_side_angstrom": 12.21, "positions_angstrom": {"H": [[7.422, 0.331, 8.652], [2.872, 2.227, 3.734], [9.392, 2.204, 8.695], [9.553, 5.83, 7.858], [3.946, 10.113, 3.66], [1.218, 9.885, 7.339], [11.408, 4.544, 11.671], [8.89, 0.491, 6.002], [2.319, 9.429, 4.958], [7.4, 2.659, 9.203], [0.007, 11.737, 5.808], [6.891, 3.261, 11.347], [12.183, 0.73, 2.496], [9.597, 5.273, 3.013], [8.37, 1.05, 4.274], [10.37, 3.892, 1.507], [8.848, 2.712, 6.135], [9.878, 0.767, 10.86], [1.947, 0.025, 3.391], [2.963, 11.399, 1.392], [9.219, 3.848, 11.561], [5.278, 4.804, 6.623], [10.559, 5.809, 0.598], [1.3, 5.359, 0.272], [11.856, 4.85, 1.637], [1.754, 5.395, 5.966], [2.886, 6.347, 1.926], [4.954, 9.953, 6.343], [0.047, 5.033, 4.572], [3.001, 1.086, 5.57], [12.123, 3.248, 3.411], [10.471, 1.576, 0.866], [7.904, 1.641, 10.567], [8.927, 4.476, 9.251], [4.774, 8.88, 8.376], [0.818, 2.368, 5.125], [3.94, 8.702, 5.15], [4.008, 7.876, 3.19], [10.306, 0.587, 7.187], [10.018, 2.649, 3.734], [1.951, 11.892, 6.822], [11.361, 6.989, 3.468], [11.204, 1.166, 9.313], [2.39, 9.307, 2.439]], "Si": [[2.541, 9.993, 1.131], [2.964, 3.316, 11.842], [4.382, 0.567, 5.443], [2.245, 5.424, 2.909], [0.158, 6.965, 10.211], [9.229, 7.152, 8.439], [0.526, 10.325, 0.009], [6.216, 5.524, 3.064], [4.488, 4.865, 0.308], [2.642, 1.163, 2.715], [4.677, 0.478, 1.864], [6.09, 8.928, 1.142], [11.527, 4.171, 7.318], [7.646, 10.442, 1.919], [0.326, 9.296, 10.138], [7.319, 5.34, 5.144], [4.222, 9.087, 12.067], [11.731, 10.775, 4.775], [10.898, 7.016, 12.007], [0.924, 2.614, 6.592], [0.093, 7.506, 6.495], [11.488, 3.423, 10.72], [6.489, 4.688, 11.478], [7.556, 5.584, 1.168], [9.823, 9.727, 5.52], [9.391, 8.818, 1.81], [8.733, 11.3, 0.06], [4.035, 7.48, 5.957], [5.336, 0.187, 11.848], [6.889, 8.646, 4.488], [10.725, 10.287, 9.107], [1.531, 2.151, 1.007], [3.558, 8.034, 8.137], [5.802, 2.295, 4.872], [7.911, 2.123, 1.55], [9.38, 5.916, 4.338], [2.018, 0.951, 9.827], [1.637, 6.702, 11.909], [5.029, 10.522, 10.501], [6.967, 10.913, 4.101], [9.345, 1.409, 3.238], [10.554, 8.713, 7.426], [5.836, 2.358, 2.55], [11.075, 12.052, 2.949], [8.259, 11.366, 5.938], [4.43, 4.02, 5.659], [4.107, 1.722, 10.653], [11.282, 5.606, 5.531], [7.526, 0.944, 11.818], [0.944, 8.917, 4.794], [4.436, 4.208, 2.478], [9.085, 8.156, 3.97], [0.594, 5.951, 8.186], [7.458, 3.255, 6.169], [0.77, 0.432, 11.736], [3.859, 6.874, 11.636], [6.463, 3.334, 8.276], [4.053, 6.222, 9.461], [11.219, 0.127, 8.258], [6.222, 5.463, 9.295], [10.015, 3.518, 8.943], [0.573, 3.883, 2.248], [7.013, 11.333, 7.868], [5.464, 7.697, 2.958], [2.48, 4.783, 8.691], [6.336, 7.208, 6.187], [1.992, 9.68, 8.599], [3.563, 11.38, 8.915], [4.876, 11.277, 7.054], [3.096, 3.119, 7.25], [1.48, 3.297, 10.104], [8.893, 9.892, 10.461], [0.328, 8.085, 1.023], [0.567, 7.338, 3.145], [10.933, 1.403, 11.675], [7.877, 7.685, 0.39], [9.162, 7.637, 10.724], [10.677, 10.636, 1.16], [4.649, 1.846, 8.427], [6.88, 9.603, 9.383], [9.068, 3.957, 0.826], [2.927, 5.648, 5.079], [1.138, 0.594, 7.648], [6.993, 7.471, 8.366], [4.772, 11.347, 3.694]]}}, "run_times": ["melt and quenches on learned NEPs in LAMMPS, and an anneal on PET-MAD-S 1.6, 6 runs (129 to 130 atoms): 5,439 to 5,629 s each on 4 vCPUs (AMD EPYC).", "r²SCAN+rVV10 relaxation in VASP, 6 runs (129 to 130 atoms): 279 to 1,125 s each on 16 vCPUs (AMD EPYC, Intel Xeon).", "r²SCAN response to a field in VASP, with no result: 27 s on 16 vCPUs (Intel Xeon).", "r²SCAN+rVV10 elastic constants in VASP, 5 runs (129 to 130 atoms): 482 to 873 s each on 16 vCPUs (AMD EPYC, Intel Xeon).", "HSE06 levels in VASP, 4 runs (129 to 130 atoms): 53 to 93 s each on 16 vCPUs (AMD EPYC).", "r²SCAN optical spectrum in VASP, 4 runs (129 to 130 atoms): 209 to 343 s each on 16 vCPUs (AMD EPYC, Intel Xeon).", "r²SCAN response to a field in VASP, 3 runs (129 to 130 atoms): 547 to 696 s each on 16 vCPUs (AMD EPYC, Intel Xeon).", "r²SCAN+rVV10 force constants in VASP, 3 runs (129 to 130 atoms): 284 to 542 s each on 16 vCPUs (AMD EPYC, Intel Xeon).", "r²SCAN+rVV10 elastic constants in VASP, with no result: 602 s on 16 vCPUs (Intel Xeon)."]}